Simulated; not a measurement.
{"film": "amorphous In–Ga–Zn oxide (In:Ga:Zn = 4:1:1)", "defect": "one added O", "series": "Added O atoms in amorphous In–Ga–Zn oxide (In:Ga:Zn = 4:1:1), from site to site", "method": "Plane-wave PAW DFT in our DFT code, at the one k-point (¼, ¼, ¼) and at the film's own fixed lattice. r²SCAN found the structures, with the middle of a smooth cutoff at 330 eV in the searches and then at 540 eV. HSE06, DD-PBE0 and HISS are single points at those structures, at 510 eV. DD-PBE0 has 1/ε∞ = 0.257 of exact exchange, by the film's calculated ε∞, and HISS is a double range-separated hybrid. An even number of electrons was relaxed without spin, and then tested for a lower magnetic state in r²SCAN, but in the hybrids only at a peroxide's saddles with a narrow gap. \"HSE06, relaxed\" is no single point, but has each structure converged again in HSE06. At each charge DFT relaxed starting structures about the site. Where a first round of those gave a form of the wanted sort, with an even number of electrons, a learned potential proposed more. The lowest form of that sort was taken, which needn't be the lowest in the cell. Where hops were searched, it then settled, step by step, into any lower minimum that it reaches with its charge kept, either over less than 0.2 eV or, if that minimum is no hop away, by a way no higher than its lowest hop. The film wasn't annealed about it. At −2 the added O is an oxide ion like the rest, and is taken to be the one that is left over when all O are matched to the perfect film's sites by the least movement. At 0 two O are bonded, as a peroxide. The first starts lay within about 3.5 Å of the chosen O, and were followed wherever they relaxed to. The charge −1, which has one hole within 4.2 Å of the added O, was searched from their forms. A single hole counts as trapped if two atoms have at least 0.45 of its spin in r²SCAN, by Hirshfeld's moments. r²SCAN tends to spread a hole, and to distort the film too little about it. It may find none where a hybrid would, and the hybrids' single points may bind one too weakly. That, or a missed form, would make the correlation energy U too low. So a hole was also relaxed in HSE06 directly, with the metals pushed back from one O near the defect, and the spin set there. It began from r²SCAN's lowest minimum, or from the form with no hole, and r²SCAN's starts may include its result. In \"HSE06, relaxed\", levels and comparisons between sites take the lower of the two forms, unless that hole went over 4.2 Å away. Where it's over 0.1 eV the lower, those comparisons leave out the other methods' values that involve this charge, as a film's means always do. They leave out those values in every method where HSE06's hole didn't stay at the defect, and r²SCAN's lies over 0.2 eV above one that spread or went elsewhere. A formation energy has the Fermi level at the same method's conduction edge, counts O from ½O₂ at rest, and has Kumagai and Oba's correction for a charge's images. A level (q/q′) is the Fermi level at which those charges' lowest forms tie. Unless they say otherwise, levels are counted from the same method's conduction edge in the perfect cell, with its atoms at rest, so a positive one is in the band. The valence edge is that cell's highest filled level, and a level under it means that the holes would rather be in the band. Two charges' forms may lie at different places, and what is calculated from both then includes the energy of that move. The edges are from a 2×2×2 mesh through Γ. Electrons that spread over more than a quarter of the atoms are the band's, and give no value. Atoms' charges and spins, lengths and harmonic wavenumbers are r²SCAN's, the last with all but the defect's own atoms held. A free energy adds the ideal gases, those atoms' modes and an O₂'s spin states, less the chosen O's three modes for each O of the film that those atoms include or replace, and no other change in the film's vibrations or edges. To see whether the glass itself had relaxed, each of r²SCAN's forms was undone and relaxed, which can miss a gain. A form one hop away wasn't, and may include one. It's the end of a hop that was recorded, and others may end lower. In, Ga and Zn count as bonded to O, F or N within 2.65, 2.35 and 2.5 Å, and to Cl within 0.35 more. Two anions are bonded within 2.1 Å, or 2.3 with Cl. A metal's count of O leaves out an added O₂. Its bond to O is broken or made if it passes that length by 0.15 Å on both sides. Coordinates are in Å from the middle of the defect's anions, or from the O that has most of a lone hole, as are a form's distances to the chosen site and to other forms. The film's change leaves out any atom that is added or taken out, with its bonds.", "film's_making": "The film is modelled by 7 cubic, periodic and stoichiometric cells of 174 atoms, with no surface and no hydrogen of their own. A learned potential cooled each from a melt, at 10 K/ps from 1,900 to 700 K, at no pressure. 1 more of this film's cells was dropped for beginning to crystallise. r²SCAN relaxed the cells to zero pressure, though a cube keeps a shear stress of about 1 GPa, and aged them: it put a vacancy (neutral, and +2) or a proton at each O, or a hydride beside each metal atom, relaxed, undid that and relaxed again, and kept any form that was over 0.04 eV lower with no O–O or metal–metal bond. A wider search can still find lower ones. A sputtered or ALD film isn't made so, and its structure may differ.", "known_errors": "At 30 sites of ten such defects in three compositions, r²SCAN's search was repeated with up to twice the starts and other random shakes. Of their 55 forms, 51 kept their energy within 0.05 eV. The other four differed by 0.3 to 0.5 eV (20 to 35% of r²SCAN's mean gap), two each way, so a search can miss a lower form. In cells four times as large, relaxed again in r²SCAN at the lower cutoff and with no new search, 55 formation energies moved by 0.13 eV, and 39 levels by 0.12 (root mean squares; both about 9% of that gap). Those of charged added O, of two holes and of two trapped electrons moved by up to 0.5. At the same structures, 16 r²SCAN levels differed in VASP by 0.04 eV, and 47 formation energies by 0.08 (root mean squares; 3 and 6% of that gap). From each method's conduction edge, 27 two-electron levels of added O, and of N, F or Cl in an O's place, lay on average 0.60 eV higher in r²SCAN than in the RPA with G₀W₀'s edge, and 0.42 higher in HSE06 (20 and 14% of G₀W₀'s gap). DD-PBE0's and HISS's differed from the RPA's by 2 and 4% of it (root mean squares).", "lab_check": "No energy or level of this defect in an amorphous film was compared with a measurement, so those and their trends with composition are unchecked. We found no sound measured energy of a peroxide of In, Ga or Zn. In crystals, the enthalpies of making Li₂O₂, SrO₂ and BaO₂ from their metals' oxides and O₂ were compared with measured ones, at 298 K and with r²SCAN's harmonic modes. HSE06's were too high by 0.29 eV for each added O (a root mean square; 49% of their size), which misses our bar of 0.2 eV, DD-PBE0's by 49%, HISS's by 41% and r²SCAN's by 27%. HSE06's changes between metals were off by 17% of the measured changes, within our bar of 50%. HSE06's gap of amorphous InGaZnO₄ is 21% under measured ones, and DD-PBE0's and HISS's are 8 to 9% over.", "cell": {"atoms": "In48 Ga12 Zn12 O102", "side_Å": 13.24, "film's_density_g/cm³": 6.37}, "site": "cell 7, site 106, an O that was chosen at random, apart from its cell's others, though its defect then led to a lower form of the cell", "cell's_gap_eV": {"r²SCAN": 1.13, "HSE06": 2.18, "DD-PBE0": 2.94, "HISS": 3.09, "HSE06, relaxed": 2.26}, "calculated_static_permittivity_in_the_correction": 14.0, "charges": [{"charge": "0", "starting_structures": "42", "it_is": "a peroxide ion", "bonds": ["O–O at 1.490 Å"], "its_anions": [{"atom": "O", "its_metals_(and_how_many_O_each_has)": "In at 2.15 Å (6 O), In at 2.37 Å (6 O)", "Bader_charge_e": -0.67}, {"atom": "O", "its_metals_(and_how_many_O_each_has)": "In at 2.15 Å (5 O), In at 2.28 Å (6 O), In at 2.38 Å (5 O)", "Bader_charge_e": -0.76}], "from_the_chosen_site_Å": 3.27, "film's_change": {"furthest_move": "O by 0.39 Å", "bonds_broken": "1 In–O"}, "atoms_within_3.5_Å_xyz": "O -0.55 -0.43 -0.26; O 0.55 0.43 0.26; In 0.28 1.94 -1.25; In -2.43 0.15 0.60; In 1.84 -1.14 1.29; In 0.31 -1.62 -2.13; O 1.19 -2.49 -0.40; In 0.26 1.63 2.30; O 0.24 0.49 -2.78; O -1.81 2.20 -0.15; O -1.42 0.52 2.49; O 0.23 -2.37 2.25; O 1.94 0.47 2.61; O -1.35 -2.79 -1.29", "its_own_atoms'_wavenumbers_cm⁻¹": [849, 492, 443, 312, 239, 222], "formation_energy_eV": {"r²SCAN": 0.63, "HSE06": 0.83, "DD-PBE0": 0.82, "HISS": 0.75, "HSE06, relaxed": 0.83}, "to_add_for_a_free_energy_eV": {"against": "0.2 bar of O₂"}}, {"charge": "−1", "starting_structures": "16, of which 7 trapped their charge on other atoms and 6 spread the hole over many atoms", "its_anions": [{"atom": "O", "its_metals_(and_how_many_O_each_has)": "Zn at 2.03 Å (4 O), Ga at 2.07 Å (5 O), In at 2.15 Å (5 O)", "Bader_charge_e": -0.96, "spin": 0.56}], "atoms_with_at_least_0.1_of_the_hole's_spin": [{"atom": "O", "its_metals_(and_how_many_O_each_has)": "Zn at 2.03 Å (4 O), Ga at 2.07 Å (5 O), In at 2.15 Å (5 O)", "Bader_charge_e": -0.96, "spin": 0.56, "is_the_defect's_own_atom": true}, {"atom": "O", "its_metals_(and_how_many_O_each_has)": "In at 2.04 Å (5 O), In at 2.07 Å (5 O), In at 2.12 Å (6 O)", "Bader_charge_e": -1.1, "spin": 0.34, "from_the_first_Å": 2.36, "is_the_defect's_own_atom": false}], "from_the_chosen_site_Å": 5.98, "film's_change": {"furthest_move": "O by 0.83 Å", "move_over_0.5_Å": "3 O and 1 Zn", "bonds_broken": "1 In–O", "bonds_made": "1 In–O"}, "atoms_within_3.5_Å_xyz": "O 0.00 0.00 0.00; Zn 0.20 -0.08 -2.02; Ga 0.19 1.14 1.71; In -1.17 -1.75 0.47; O -2.33 -0.25 -0.29; O 0.89 -2.55 0.44; O 1.07 2.44 0.66; O -1.41 0.47 2.36; Ga 2.01 -1.36 1.39; O 1.32 -0.14 2.54; O 2.91 -0.34 0.09; O -1.04 1.32 -2.51; O -0.03 -2.04 -2.54; Zn 2.83 1.68 -0.02; O -1.72 2.82 0.67; O 2.00 0.11 -2.76; In -3.01 1.15 1.15", "formation_energy_eV": {"r²SCAN": 0.11, "HSE06": 0.31, "DD-PBE0": -0.03, "HISS": -0.18, "HSE06, relaxed": 0.25}, "of_which_the_images'_correction_in_r²SCAN_eV": 0.09, "the_hole_as_it_relaxed_in_HSE06_directly,_with_that_method's_lengths_and_spins": {"its_anions": [{"atom": "O", "its_metals_(and_how_many_O_each_has)": "Zn at 2.06 Å (4 O), Ga at 2.12 Å (5 O), In at 2.17 Å (5 O)", "spin": 0.67}], "atoms_with_at_least_0.1_of_the_hole's_spin": [{"atom": "O", "its_metals_(and_how_many_O_each_has)": "Zn at 2.06 Å (4 O), Ga at 2.12 Å (5 O), In at 2.17 Å (5 O)", "spin": 0.67, "is_the_defect's_own_atom": true}, {"atom": "O", "its_metals_(and_how_many_O_each_has)": "In at 2.03 Å (5 O), In at 2.05 Å (5 O), In at 2.11 Å (6 O)", "spin": 0.26, "from_the_first_Å": 2.33, "is_the_defect's_own_atom": false}], "from_the_chosen_site_Å": 5.99, "from_the_other_charges'_forms_Å": {"0": 5.7, "−2": 0.5}, "film's_change": {"furthest_move": "O by 0.89 Å", "move_over_0.5_Å": "2 O", "bonds_broken": "1 In–O", "bonds_made": "1 In–O"}, "formation_energy_eV": {"HSE06, relaxed": 0.25}}}, {"charge": "−2", "starting_structures": "40", "it_is": "an oxide ion", "its_anions": [{"atom": "O", "its_metals_(and_how_many_O_each_has)": "Ga at 1.99 Å (5 O), Zn at 2.04 Å (4 O), In at 2.14 Å (5 O), Ga at 2.14 Å (5 O)", "Bader_charge_e": -1.31}], "from_the_chosen_site_Å": 5.64, "film's_change": {"furthest_move": "O by 0.87 Å", "move_over_0.5_Å": "3 O and 1 Zn", "bonds_broken": "1 In–O", "bonds_made": "1 In–O"}, "atoms_within_3.5_Å_xyz": "O 0.00 0.00 0.00; Ga -0.10 1.24 1.55; Zn -0.10 0.12 -2.04; In -1.50 -1.51 0.20; Ga 1.52 -1.09 1.04; O 0.55 -2.51 0.18; O 1.02 0.00 2.44; O 0.69 2.61 0.49; O 2.79 -0.19 -0.06; O -1.76 0.67 2.15; O -2.86 -0.19 -0.49; Zn 2.47 1.84 -0.19; O -0.38 -1.84 -2.68; O -1.35 1.48 -2.59; O 1.66 0.30 -2.91", "its_own_atoms'_wavenumbers_cm⁻¹": [514, 448, 378], "formation_energy_eV": {"r²SCAN": -0.62, "HSE06": -0.76, "DD-PBE0": -1.43, "HISS": -1.72, "HSE06, relaxed": -0.85}, "of_which_the_images'_correction_in_r²SCAN_eV": 0.38, "to_add_for_a_free_energy_eV": {"against": "0.2 bar of O₂", "100 °C": 0.39}}], "between_the_charges'_forms_in_r²SCAN_Å": {"0 and −1": 5.7, "0 and −2": 5.5, "−1 and −2": 0.4}, "levels_from_the_conduction_edge_eV": {"(0/−2)": {"r²SCAN": -0.62, "HSE06": -0.8, "DD-PBE0": -1.13, "HISS": -1.23, "HSE06, relaxed": -0.84}, "(0/−1)": {"r²SCAN": -0.52, "HSE06": -0.52, "DD-PBE0": -0.85, "HISS": -0.92, "HSE06, relaxed": -0.58}, "(−1/−2)": {"r²SCAN": -0.72, "HSE06": -1.07, "DD-PBE0": -1.4, "HISS": -1.55, "HSE06, relaxed": -1.1}}, "those_levels_over_the_valence_edge_eV": {"(0/−2)": {"r²SCAN": 0.51, "HSE06": 1.38, "DD-PBE0": 1.81, "HISS": 1.86, "HSE06, relaxed": 1.42}, "(0/−1)": {"r²SCAN": 0.61, "HSE06": 1.65, "DD-PBE0": 2.09, "HISS": 2.17, "HSE06, relaxed": 1.68}, "(−1/−2)": {"r²SCAN": 0.41, "HSE06": 1.11, "DD-PBE0": 1.53, "HISS": 1.55, "HSE06, relaxed": 1.16}}, "correlation_energy_U,_the_second_electron's_level_less_the_first's_eV": {"r²SCAN": -0.2, "HSE06": -0.55, "DD-PBE0": -0.55, "HISS": -0.62, "HSE06, relaxed": -0.52}, "stablest_of_these_charges_at_the_conduction_edge,_before_any_hop": {"r²SCAN": "−2", "HSE06": "−2", "DD-PBE0": "−2", "HISS": "−2", "HSE06, relaxed": "−2"}, "those_methods_agree_on_it": true, "notes": ["Adding this defect and undoing it lowered the cell by 0.33 eV in r²SCAN, so the search began again from the lower cell, in which the chosen O may have moved, and all values are counted from that.", "At charge −2, a lower form was kept from the search before that. Its film's change may include the difference between the two cells.", "At charge −1, the film doesn't go back once the defect is undone, but in r²SCAN stays 0.05 eV over where it began.", "At charge −2, the film doesn't go back once the defect is undone, but in r²SCAN stays 0.05 eV over where it began."], "note_on_the_runs": "A run of rough relaxations has up to four, with the time of all and the steps of the longest.", "run_times": ["rough r²SCAN relaxations of a search, in our DFT code, 100 runs (174 to 175 atoms): 89 to 3,111 s each on 4 vCPUs (AMD EPYC, Intel Xeon).", "relaxations with a learned potential, and not DFT, 6 runs (175 atoms): 6 to 8 s each on one shared H100.", "r²SCAN relaxation and single point, in our DFT code, 8 runs (174 to 175 atoms): 166 to 1,158 s each on 8 vCPUs (AMD EPYC, Intel Xeon).", "single points in HSE06, DD-PBE0, HISS, with the search for lower states, in our DFT code, 5 runs (174 to 175 atoms): 43 to 132 s each on one H100.", "HSE06 relaxation and single point, in our DFT code, 7 runs (174 to 175 atoms): 23 to 63 s each on one H100.", "r²SCAN force constants by finite differences, in our DFT code, 3 runs (174 to 175 atoms): 251 to 1,115 s each on 8 vCPUs (AMD EPYC, Intel Xeon).", "the molecule O₂ in each method, in our DFT code (2 atoms): 58 s on one H200.", "rough r²SCAN relaxations of a search, in our DFT code (174 atoms): 11 s on one H200.", "single points in r²SCAN, HSE06, DD-PBE0, HISS, with the search for lower states, in our DFT code (174 atoms): 144 s on one H100.", "single points in HSE06, with the search for lower states, in our DFT code (174 atoms): 43 s on one H100.", "r²SCAN relaxation and single point, in our DFT code (174 atoms): 15 s on one H200."]}